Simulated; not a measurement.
{"molecule": "CF3OH", "what": "The cross section and rate for the ionisation of trifluoromethanol by electrons, with its polarisability, in the gas", "formula": "CHF3O", "smiles": "FC(F)(F)O", "about": "Each species is calculated as one molecule in vacuum, in its lowest form found. Molecules are chosen to fill series, and some have never been made.", "series": ["The ions of the trifluoromethyl compounds CF3X, in the gas", "The ions of fluorinated alcohols, in the gas"], "method": {"structure": "The lowest form found of the neutral, a singlet, from starts that the learned potential OrbMol-v2 proposed. It was relaxed in ωB97X-D3(BJ), in PySCF.", "cross_section": "The binary-encounter-Bethe (BEB) model of Kim and Rudd (Phys. Rev. A 50, 3954), a formula with no fitted constant, on the binding and kinetic energies of Hartree–Fock orbitals from PySCF 2.15.1. Those are in def2-TZVP. The level with the largest share (97%) of the orbital that ωB97X-D3(BJ)'s ion lacks is moved to ωB97M-V's vertical ionisation energy, as is any that lies above that, and the others keep Hartree–Fock's energies, which are often too deep. The rates depend strongly on those levels, so they're rougher than the peak. It's the total over all the ions that a collision gives, but leaves out excitation followed by autoionisation. Orbitals of like energies are listed together.", "on_G₀W₀'s_levels": "The same sum, on ωB97X-D3(BJ)'s orbitals in that basis, with their binding energies from PySCF's G₀W₀ (density-fitted, by analytic continuation), and with no level moved. Each estimates a band of the photoelectron spectrum, without spin–orbit coupling, though beyond about 20 eV a real band often breaks up into satellites. Levels that DFT puts deeper than 40 eV only keep DFT's energies, and are marked so. A level's make-up is Löwdin's, in the free atoms' orbitals.", "dipole_and_polarisability": "ωB97M-V without its VV10 term, in PySCF, with all electrons in x2c-TZVPPall and diffuse functions. The polarisability is the electronic part alone, from the dipole in small static fields."}, "checks_against_measurements": ["On 13 measured peak cross sections of main-group molecules (etchants, CO2 and halides of Si, Ga, Ge and Sn), BEB on Hartree–Fock's levels is off by a mean of 1.54 Å² (20.6%), and it misses the limits that were set beforehand (20% in values, 50% in their differences, and 85% of those with the right sign). Its mean signed error is -9.8%, and its largest is 3.71 Å². Its differences between related molecules are 38% off, and 10 of the 11 that are clearly not zero have the right sign. On those 13, BEB on G₀W₀'s levels is off by 22.7%, and misses the limits too. On 7 more (alcohols, oxides of nitrogen and C2H2), which are too few to judge, the two are off by 12.5% and 20.6%, or 16.1% and 19.5% with a rough value for SiMe4.", "The rates, and the cross sections away from the peak, aren't checked.", "On 240 measured photoelectron bands up to 20 eV, of 50 small closed-shell molecules with no metal (matched in order), G₀W₀ is off by a mean of 0.24 eV (1.6%) and at most 1.0 eV, which passes the limit of 3% that was set beforehand. On 58 measured first bands of closed shells, many with heavy atoms, G₀W₀ is off by a mean of 0.15 eV (1.3%) and at most 0.5 eV, which passes the limit of 3% that was set beforehand. Radicals' aren't checked.", "On 16 measured polarisabilities (of hydrides, halides, three metallocenes and OsO4), ωB97M-V is off by a mean of 0.31 Å³ (3.6%), which passes the limit of 6% that was set beforehand, as do its trends. Its mean signed error is -2.2%, and its largest is 0.93 Å³. Its differences between related molecules are 11% off, and 23 of the 23 that are clearly not zero have the right sign."], "vertical_ionisation_energy_eV": {"ωB97M-V": 13.7, "PBE0-D3(BJ)": 13.52, "r²SCAN-D4": 13.21, "B2GP-PLYP-D3(BJ)": 13.87, "CCSD(T)": 13.89}, "Hartree–Fock_orbitals_[binding_eV,kinetic_eV,electrons]": [[15.7, 70.9, 2, "moved to the ionisation energy"], [17.0, 74.2, 2], [18.2, 92.2, 4], [18.4, 90.5, 2], [19.0, 80.6, 2], [19.9, 81.4, 4], [22.9, 72.4, 4], [23.7, 65.8, 2], [26.6, 79.1, 2], [39.7, 74.6, 2], [44.9, 104.9, 4], [47.6, 89.2, 2], [314.8, 436.6, 2], [561.5, 794.3, 2], [717.0, 1013.4, 6]], "BEB_cross_section_Å²": {"15 eV": 0.0488, "20 eV": 0.409, "30 eV": 2.03, "50 eV": 4.16, "70 eV": 5.18, "100 eV": 5.73, "200 eV": 5.43, "500 eV": 3.67, "1000 eV": 2.36}, "its_peak": {"eV": 122, "Å²": 5.81}, "BEB_rate_coefficient_for_Maxwellian_electrons_m³_per_s": {"kT = 2 eV": {"value": 9.3e-18, "with_the_methods'_highest_and_lowest_ionisation_energies": [8.6e-18, 1.2e-17]}, "kT = 3 eV": {"value": 1.6e-16, "with_the_methods'_highest_and_lowest_ionisation_energies": [1.6e-16, 1.8e-16]}, "kT = 5 eV": {"value": 2.1e-15, "with_the_methods'_highest_and_lowest_ionisation_energies": [2.1e-15, 2.2e-15]}, "kT = 10 eV": {"value": 2e-14, "with_the_methods'_highest_and_lowest_ionisation_energies": [1.9e-14, 2e-14]}}, "on_G₀W₀'s_levels": {"G₀W₀_levels_[binding_eV,kinetic_eV,electrons,make-up]": [[13.9, 74.8, 2, "79% O 2p, 20% F 2p"], [15.4, 81.3, 2, "48% F 2p, 47% O 2p"], [15.7, 96.5, 2, "100% F 2p"], [16.4, 88.7, 4, "89% F 2p"], [17.3, 84.1, 4, "92% F 2p"], [17.8, 76.3, 2, "67% F 2p, 24% O 2p"], [21.0, 74.2, 4, "64% F 2p"], [21.8, 66.1, 2, "43% F 2p, 26% O 2p"], [24.2, 80.2, 2, "42% F 2p"], [34.6, 75.9, 2, "60% O 2s"], [39.0, 105.1, 4, "82% F 2s"], [40.1, 87.0, 2, "64% F 2s, 23% C 2s", "DFT's"], [287.9, 436.0, 2, "100% C 1s", "DFT's"], [524.8, 793.8, 2, "100% O 1s", "DFT's"], [675.0, 1012.8, 6, "100% F 1s", "DFT's"]], "BEB_cross_section_Å²": {"15 eV": 0.0361, "20 eV": 0.74, "30 eV": 2.72, "50 eV": 5.09, "70 eV": 6.16, "100 eV": 6.7, "200 eV": 6.23, "500 eV": 4.16, "1000 eV": 2.66}, "its_peak": {"eV": 116, "Å²": 6.75}, "BEB_rate_coefficient_for_Maxwellian_electrons_m³_per_s": {"kT = 2 eV": 1.4e-17, "kT = 3 eV": 2.5e-16, "kT = 5 eV": 3e-15, "kT = 10 eV": 2.6e-14}, "agreement": "Its first level, at 13.95 eV, is 2% above ωB97M-V's vertical ionisation energy. Its peak is 16% above that on Hartree–Fock's levels, and its rate at kT = 3 eV is 51% above theirs."}, "in_ωB97M-V": {"dipole_moment_D": 1.94, "mean_polarisability_Å³": 3.41}, "atoms_in_ωB97X-D3(BJ)_Å": "F 0.000 0.000 0.000; C 0.027 1.176 0.612; F -0.914 1.181 1.574; F -0.324 2.128 -0.272; O 1.264 1.373 1.109; H 1.291 2.230 1.552", "run_times": ["ωB97X-D3(BJ) relaxations of a neutral species, with its vibrations, and its single points in four functionals and with spin–orbit coupling, and its ions at that structure, its Hartree–Fock orbitals and its dipole in small fields, in PySCF (6 atoms): 231 s on 4 vCPUs (AMD EPYC).", "ωB97X-D3(BJ) single points of a neutral and its cation, with the neutral's Hartree–Fock orbitals and G0W0 levels, in PySCF (6 atoms): 22 s on 4 vCPUs (AMD EPYC)."]}